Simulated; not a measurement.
{"formula": "C22H20N6NiS4", "space_group": "P-1", "property": "orbital make-up of the electronic states", "method": {"name": "r²SCAN+rVV10, with Löwdin's projections of the states", "program": "our DFT code", "known_error": "In our tests on 61 crystals, our DFT code and VASP agreed within 0.05 eV on a centre and 1 point on a share nine times in ten, but another choice of orbitals often changes a share by 10 to 60% of itself, and typically moves a centre by 0.1 eV, or by 0.3 for an early metal's d and 0.7 for a metal's p."}, "notes": ["Our DFT code projects the states on free atoms' orbitals, made orthogonal by Löwdin's method, and our own script averages over energy, so counts and shares are approximate.", "A shell's centre is the mean energy of the middle 80% of its filled states, over all its element's atoms, and its marks are the means around their 10% and 90% points. Its count includes its share of the bonds, so a formally empty shell has one too.", "What a shell has below the lowest energy that is counted, as in the 2s bands of N, O and F, is left out, so its count can be short.", "Energies are from the valence-band top, and states are counted down to −12 eV. A shell may have gaps between its marks, so its centre is a mean and needn't be a level. Weight in a distant band can pull a mark far out, and the centre too.", "The shares of the highest filled and the lowest empty state are means over any states that are degenerate with them. Those within 0.3 eV can differ, since a flatter band nearby can outweigh that state.", "The rest of the states lies in shells that aren't named, such as most elements' outer s, or in no orbital, as between the atoms. Most metals' empty p shells aren't projected on, so their neighbours' counts and shares take in part of that weight."], "caution": "The crystal's structure or ground state is in some doubt; see the notes after the results.", "values": {"filled_shells": {"Ni 3d": {"electrons_per_atom": 8.7, "centre_eV": -1.93, "lower_mark_eV": -4.3, "upper_mark_eV": -0.6}, "C 2p": {"electrons_per_atom": 2.5, "centre_eV": -6.36, "lower_mark_eV": -9.8, "upper_mark_eV": -3.4}, "N 2p": {"electrons_per_atom": 3.2, "centre_eV": -5.37, "lower_mark_eV": -8.6, "upper_mark_eV": -3.4}, "H 1s": {"electrons_per_atom": 0.6, "centre_eV": -6.91, "lower_mark_eV": -9.2, "upper_mark_eV": -5.0}, "S 3p": {"electrons_per_atom": 4.3, "centre_eV": -3.54, "lower_mark_eV": -6.9, "upper_mark_eV": -1.2}}, "shares_within_0.3_eV_of_the_valence_band_top_percent": {"S 3p": 50, "Ni 3d": 34, "C 2p": 10, "N 2p": 5, "the rest": 2}, "shares_within_0.3_eV_of_the_conduction_band_bottom_percent": {"C 2p": 43, "S 3p": 18, "N 2p": 18, "Ni 3d": 13, "H 1s": 3, "the rest": 5}, "shares_of_the_highest_filled_state_percent": {"S 3p": 50, "Ni 3d": 32, "C 2p": 11, "N 2p": 5, "the rest": 2}, "shares_of_the_lowest_empty_state_percent": {"C 2p": 31, "S 3p": 25, "Ni 3d": 20, "N 2p": 15, "H 1s": 2, "the rest": 6}}, "structure": {"cell": {"a": 8.285, "b": 8.194, "c": 9.874, "alpha": 89.68, "beta": 66.86, "gamma": 75.29}, "sites": [["Ni", "1a", 0, 0, 0], ["C", "2i", 0.0688, 0.6288, 0.6779], ["C", "2i", 0.0549, 0.213, 0.487], ["C", "2i", 0.1773, 0.0802, 0.5113], ["C", "2i", 0.176, 0.1114, 0.2359], ["C", "2i", 0.2488, 0.6387, 0.9587], ["C", "2i", 0.3041, 0.9585, 0.3947], ["C", "2i", 0.3004, 0.9768, 0.255], ["C", "2i", 0.3087, 0.4651, 0.9717], ["C", "2i", 0.3598, 0.7189, 0.8542], ["C", "2i", 0.4383, 0.8129, 0.4172], ["C", "2i", 0.4629, 0.3699, 0.2441], ["N", "2i", 0.0559, 0.2267, 0.3508], ["N", "2i", 0.3171, 0.4441, 0.3265], ["N", "2i", 0.3563, 0.3216, 0.9828], ["H", "2i", -0.0119, 0.5581, 0.7583], ["H", "2i", 0.0459, 0.6892, 0.4267], ["H", "2i", 0.1498, 0.6771, 0.7237], ["H", "2i", 0.1561, 0.5488, 0.5746], ["H", "2i", 0.1728, 0.0718, 0.6222], ["H", "2i", 0.1696, 0.133, 0.1298], ["H", "2i", 0.3966, 0.8877, 0.1599], ["H", "2i", 0.396, 0.6966, 0.4174], ["H", "2i", 0.4492, 0.834, 0.5218], ["H", "2i", 0.4282, 0.2091, 0.6749], ["S", "2i", 0.0287, 0.7499, 0.0745], ["S", "2i", 0.2801, 0.933, 0.8415]], "relaxed_in": "r²SCAN+rVV10", "starting_structure": "a measured one from the Crystallography Open Database"}, "ground_state": {"method": "r²SCAN+rVV10", "program": "our DFT code", "energy_above_hull_meV_per_atom": 255, "magnetic_order": "none"}, "notes_on_the_results": {"notes": ["The remaining notes are on the crystal's structure and ground state.", "Its volume ends 7% smaller and its cell's b ends 7% shorter than in the measured structure from which it began. The calculation leaves out thermal and zero-point expansion.", "In our tests on crystals of molecules, so narrow a gap in r²SCAN+rVV10 was typically 40 to 50% narrower than HSE06's."]}, "run_times": {"this_property": ["Our DFT code, r²SCAN+rVV10 single point with density of states (53 atoms, 48 k-points, 336-point k-mesh for the density of states): 3.4 min on 16 vCPUs (Intel Xeon)."]}}